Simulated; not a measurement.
{"formula": "RbBiCuBr6", "space_group": "P1", "property": "electric field gradients and quadrupole couplings", "method": {"name": "r²SCAN+U+rVV10 (U = 3 eV on Cu)", "program": "dft", "known_error": "In our tests on 74 crystals, none a known magnet or with a U, 83 quadrupole couplings lay typically 10% from the measured ones, but small ones can be far off, and in four salts with nearly degenerate d orbitals Fe's Mössbauer splittings were mostly 1.6 to 3 times too large."}, "notes": ["The gradients are for atoms at rest. Vzz is the tensor's principal value of largest size. A coupling is the size of eQVzz/h, for the isotope's tabulated quadrupole moment Q (Stone, IAEA, INDC(NDS)-0833, 2021, and for Bi arXiv:2503.19488). A site's number counts its element's sites in the structure's order. The gradients are calculated with harder PAW data than usual, which can change the gradients at elements other than Bi by about a tenth.", "Spin–orbit coupling is left out, which can move the gradients at and beside Bi. In our tests it moved some heavy elements' by next to nothing, and Bi's in Bi₂Se₃ by over half.", "The gradients are those of the magnetic state, whose order, uneven filling of the orbitals or slight distortion can give a site a gradient or an asymmetry that the structure's symmetry forbids. Where it makes a site's atoms differ, the largest is given. An NQR line leaves out the hyperfine field of that order, which would split it.", "The remaining notes are on the crystal's structure and ground state.", "In our tests on five chlorides and bromides, the gap in r²SCAN with a U was up to 1.5 eV too narrow.", "r²SCAN+U+rVV10 can choose the wrong magnetic order, or give one to a crystal that really has none.", "Where Cu is beyond divalent, the gap and the moments can be false: r²SCAN with a U gave both to LaCuO₃, whose films are paramagnetic metals (Wang et al., arXiv:2504.07369, 2025)."], "caution": "Some of these results are doubtful; see the notes after them.", "structure": {"cell": {"a": 6.851, "b": 6.868, "c": 7.23, "alpha": 93.6, "beta": 96.95, "gamma": 111.6}, "sites": [["Rb", "1a", 0, 0, 0], ["Bi", "1a", 0.3858, 0.6528, 0.5077], ["Cu", "1a", 0.7604, 0.3291, 0.4524], ["Br", "1a", 0.0189, 0.5796, 0.2376], ["Br", "1a", 0.0709, 0.3114, 0.6505], ["Br", "1a", 0.4286, 0.9599, 0.7884], ["Br", "1a", 0.4631, 0.3506, 0.245], ["Br", "1a", 0.6654, -0.0368, 0.3117], ["Br", "1a", 0.7131, 0.5482, 0.714]], "relaxed_in": "r²SCAN+U+rVV10 (U = 3 eV on Cu)", "starting_structure": "a calculated one from the Alexandria database"}, "values": {"sites": {"Rb": {"Vzz_1e21_V_per_m2": -1.16, "asymmetry": 0.7, "isotope": "87Rb", "quadrupole_coupling_size_MHz": 3.73, "highest_NQR_line_MHz": 2.01}, "Bi": {"Vzz_1e21_V_per_m2": -16.2, "asymmetry": 0.98, "isotope": "209Bi", "quadrupole_coupling_size_MHz": 166, "highest_NQR_line_MHz": 25.3}, "Cu": {"Vzz_1e21_V_per_m2": 13.3, "asymmetry": 0.88, "isotope": "63Cu", "quadrupole_coupling_size_MHz": 70.7, "highest_NQR_line_MHz": 39.7}, "Br1": {"Vzz_1e21_V_per_m2": -15.7, "asymmetry": 0.91, "isotope": "79Br", "quadrupole_coupling_size_MHz": 117, "highest_NQR_line_MHz": 66.1}, "Br2": {"Vzz_1e21_V_per_m2": -27.6, "asymmetry": 0.51, "isotope": "79Br", "quadrupole_coupling_size_MHz": 206, "highest_NQR_line_MHz": 108}, "Br3": {"Vzz_1e21_V_per_m2": 27.0, "asymmetry": 0.22, "isotope": "79Br", "quadrupole_coupling_size_MHz": 201, "highest_NQR_line_MHz": 101}, "Br4": {"Vzz_1e21_V_per_m2": 23.6, "asymmetry": 0.97, "isotope": "79Br", "quadrupole_coupling_size_MHz": 176, "highest_NQR_line_MHz": 101}, "Br5": {"Vzz_1e21_V_per_m2": -26.6, "asymmetry": 0.89, "isotope": "79Br", "quadrupole_coupling_size_MHz": 199, "highest_NQR_line_MHz": 112}, "Br6": {"Vzz_1e21_V_per_m2": -22.1, "asymmetry": 0.53, "isotope": "79Br", "quadrupole_coupling_size_MHz": 165, "highest_NQR_line_MHz": 86.2}}}, "ground_state": {"method": "r²SCAN+U+rVV10", "program": "dft", "energy_above_hull_meV_per_atom": 56, "magnetic_order": "antiferromagnetic", "kind_of_order_is_decided_in_this_method": false}, "notes_on_the_results": {"notes": ["By Löwdin's projections, Bi's p orbital along the axis of Vzz holds 0.69 electrons, and the two across it 0.66 each on average. These counts move charge from anions to cations, so they compare only between sites with like neighbours, and to about 0.03 electron. In our tests an imbalance of under 0.2 electron followed the gradient poorly.", "Where the asymmetry is near 1, Vzz's sign and axis say little.", "The remaining notes are on the crystal's structure and ground state.", "The magnetic order is undecided, since the lowest states are too close to rank with confidence.", "The gap depends on the order: in r²SCAN+U+rVV10 and on the same k-points, another state, with a net moment of 1.0 μB per formula unit, has a gap that is 0.10 eV narrower.", "The electrons with a U may settle in several states, and this is the lowest that a search found in this cell."]}, "run_times": {"this_property": ["r²SCAN+U+rVV10 single point with electric field gradients (18 atoms, 72 k-points, spin-polarised, 800 eV cutoff): 12 min on 16 vCPUs (Intel Xeon).", "r²SCAN+U+rVV10 single point (18 atoms, 72 k-points, spin-polarised): 2.1 min on 16 vCPUs (Intel Xeon).", "Together these used 3.8 vCPU-hours."]}}